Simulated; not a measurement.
{"formula": "CdGaSbS", "space_group": "R3m", "property": "relaxed structure and formation energy", "method": {"name": "r²SCAN+rVV10", "program": "dft", "known_error": "On compounds with a large volume per atom in our tests, it missed measured formation enthalpies by 0.06 eV per atom and volumes by 1.7% on average. Its competing phases and elements may have used any of our builds. Put on one zero, their energies agreed within 0.13 meV per atom in nine of ten, but about one magnetic run in fifty ended in another state."}, "notes": ["A learned potential took the relaxation's first steps, and DFT finished it. No distortion of lower symmetry was looked for, except any that an order of spins or orbitals brings, so the crystal may be unstable against one.", "The values with spin–orbit coupling rest on a further run, with no atom moved. All the others leave it out.", "The hull is built from a list of measured and predicted phases of these elements, in the same method. Most of those were relaxed by a learned potential and then loosely by DFT, which in a few left the potential's cell as it was.", "Our list of phases has no other structure of this formula, so none was compared.", "Without spin–orbit coupling, a narrow gap in r²SCAN+rVV10 of a compound of Sb, Te, Hg or Tl can be too wide as well as too narrow.", "With spin–orbit coupling a gap in r²SCAN+rVV10 is usually too narrow, so it needn't be nearer the real one than the gap without."], "caution": "Some of these results are doubtful; see the notes after them.", "structure": {"cell": {"a": 4.239, "c": 20.65}, "sites": [["Cd", "3a", 0, 0, 0], ["Ga", "3a", 0, 0, 0.489], ["Sb", "3a", 0, 0, 0.8655], ["S", "3a", 0, 0, 0.3762]], "relaxed_in": "r²SCAN+rVV10", "before_relaxation": {"source": "a calculated one, made by putting other elements into a structure from the Materials Project or the Crystallography Open Database and relaxing it with the learned potential PET-OMat", "space_group": "R3m", "cell": {"a": 4.299, "c": 21.075}, "sites": [["Cd", "3a", 0, 0, 0], ["Ga", "3a", 0, 0, 0.4886], ["Sb", "3a", 0, 0, 0.8657], ["S", "3a", 0, 0, 0.3765]]}}, "values": {"formation_energy_eV_per_atom": -0.483, "energy_above_hull_meV_per_atom": 14, "cohesive_energy_eV_per_atom": 3.04, "band_gap_eV": 0.52, "gap_is_direct": true, "least_direct_gap_eV": 0.52, "density_g_per_cm3": 5.21, "volume_Å3_per_atom": 26.77, "magnetic_order": "none", "formation_energy_with_spin_orbit_eV_per_atom": -0.481, "band_gap_with_spin_orbit_eV": 0.32, "least_direct_gap_with_spin_orbit_eV": 0.32, "dimensions_of_bonding": 3, "is_polar": true, "nearest_neighbours_Å": {"Ga–S": 2.33, "Cd–S": 2.6, "Ga–Sb": 2.6}, "neighbours": {"Cd": "3 S at 2.60 Å and 1 Sb at 2.78 Å [CdS₃Sb tetrahedron]", "Ga": "1 S at 2.33 Å and 3 Sb at 2.60 Å [GaSSb₃ tetrahedron]", "Sb": "3 Ga at 2.60 Å and 1 Cd at 2.78 Å", "S": "1 Ga at 2.33 Å and 3 Cd at 2.60 Å [SGaCd₃ tetrahedron]"}, "lowest_mixture_of_other_formulas": [{"formula": "CdS", "space_group": "P6_3mc", "share_of_atoms": 0.5, "formation_energy_eV_per_atom": -0.786, "structure_is_from": "the Materials Project"}, {"formula": "GaSb", "space_group": "F-43m", "share_of_atoms": 0.5, "formation_energy_eV_per_atom": -0.206, "structure_is_from": "the Materials Project"}], "energy_above_that_mixture_meV_per_atom": 14}, "notes_on_the_results": {"notes": ["With a gap as narrow as this crystal's, r²SCAN+rVV10 can put the wrong valley lowest, as it does in Ge.", "Through its 3 S, Cd shares corners with 6 Cd (Cd–S–Cd 109°). That count leaves out Ga and Sb.", "The formation energy is relative to hcp Cd, α-Ga, rhombohedral Sb and orthorhombic S₈.", "No moments survive from a start with parallel spins.", "The band gap is direct, at Γ."]}, "run_times": {"relaxation_and_ground_state": ["r²SCAN+rVV10 single point, 3 runs (4 atoms): from 3 s (108 k-points) to 18 s (108 k-points, spin-polarised) on 4 vCPUs, summing to 31 s.", "r²SCAN+rVV10 relaxation (4 atoms, 196 k-points, 7 steps): 8 s on 4 vCPUs (Intel Xeon 6975P-C).", "r²SCAN+rVV10 single point with band energies, 3 runs (4 atoms, 242 k-points): from 5 s (bands at 12 k-points) to 15 s (bands at 150 k-points) on 4 vCPUs, summing to 27 s.", "r²SCAN+rVV10+SOC single point with band energies, 2 runs (4 atoms, 108 k-points): 8 s (bands at 7 k-points) and 15 s (with a search for the band edges over many further k-points) on 4 vCPUs.", "Together these used 5.9 vCPU-minutes."]}}